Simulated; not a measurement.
{"formula": "EuRe2O8", "space_group": "P-3m1", "property": "band gap", "method": {"name": "HSE06, without phonons or spin–orbit coupling", "program": "our DFT code", "known_error": "In our tests on three rock-salt chalcogenides of divalent europium, HSE06's gap was 1 to 1.5 eV narrower than the measured one, and we have no test on its other compounds."}, "notes": ["The least direct gap is taken within one spin.", "With divalent europium this gap depends on the code: VASP's is usually about 0.3 eV narrower than our DFT code's.", "HSE06 with spin–orbit coupling isn't set up here for magnets.", "Spin–orbit coupling, which is left out, may change this gap.", "The remaining notes are on the crystal's structure and ground state.", "r²SCAN can make the volume of a compound of divalent Eu 5% too small.", "r²SCAN puts europium's filled 4f states too high, so the real gap may be much wider than r²SCAN's.", "r²SCAN+rVV10 can choose the wrong magnetic order, or give one to a crystal that really has none."], "caution": "The crystal's structure or ground state is in some doubt; see the notes after the results.", "values": {"band_gap_eV": 1.05, "gap_type": "indirect", "valence_top_at": "M", "conduction_bottom_at": "A", "least_direct_gap_eV": 1.08, "least_direct_gap_at": "A", "band_gap_with_spin_orbit_eV": null}, "structure": {"cell": {"a": 6.465, "c": 4.835}, "sites": [["Eu", "1a", 0, 0, 0], ["Re", "2d", "1/3", "2/3", 0.3632], ["O", "2d", "1/3", "2/3", 0.7175], ["O", "6i", 0.1852, 0.8148, 0.2553]], "relaxed_in": "r²SCAN+rVV10", "starting_structure": "a calculated one from the Materials Project"}, "ground_state": {"method": "r²SCAN+rVV10", "program": "our DFT code", "energy_above_hull_meV_per_atom": 2, "band_gap_eV": 0.08, "band_gap_with_spin_orbit_eV": 0.0, "magnetic_order": "ferromagnetic", "kind_of_order_is_decided_in_this_method": false}, "notes_on_the_results": {"notes": ["Both edges belong to the majority spin.", "The remaining notes are on the crystal's structure and ground state.", "The crystal's relaxation began in space group P-3 with 11 atoms in the primitive cell, and ended within 0.03 Å of the higher symmetry of space group P-3m1.", "The magnetic order is undecided, since the lowest states are too close to rank with confidence."]}, "run_times": {"this_property": ["Our DFT code, HSE06 single point with band energies (11 atoms, 60 k-points, bands at 3 k-points, spin-polarised): 47 s on 16 vCPUs (AMD EPYC)."]}}